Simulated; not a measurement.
{"formula": "TiH2", "space_group": "Fm-3m", "property": "Bader charges", "method": {"name": "r²SCAN, with Bader's analysis of the density", "program": "our DFT code", "known_error": "In our tests on over 100 crystals, our DFT code's and VASP's mean charges of an element differed by 0.01 e in the median, and by about 0.3 e at most, in perchlorates, where our DFT code's match a calculation with all the electrons."}, "notes": ["A Bader charge is not an oxidation state: in a salt it's usually smaller, and in an alloy it also counts how the atoms share the space.", "Our own script averages the atoms' charges, and gives any maximum of the density on a bond between two like atoms of a non-metal or metalloid to those atoms.", "Electrons between the atoms, as in an electride, count as an atom's unless the density has a maximum there."], "caution": "The crystal's structure or ground state is in some doubt; see the notes after the results.", "values": {"mean_charges_e": {"Ti": 1.5, "H": -0.75}, "mean_basin_volumes_Å3": {"Ti": 9.6, "H": 5.9}}, "structure": {"cell": {"a": 4.405}, "sites": [["Ti", "4a", 0, 0, 0], ["H", "8c", 0.25, 0.25, 0.25]], "relaxed_in": "r²SCAN", "starting_structure": "a calculated one from the Materials Project"}, "ground_state": {"method": "r²SCAN", "program": "our DFT code", "energy_above_hull_meV_per_atom": 0, "magnetic_order": "ferromagnetic", "kind_of_order_is_decided_in_this_method": false}, "notes_on_the_results": {"notes": ["The remaining notes are on the crystal's structure and ground state.", "The magnetic order is undecided, since the lowest states are too close to rank with confidence. DFT often gives a metal weak moments that the real one lacks, so this one's may not be real."]}, "run_times": {"this_property": ["Our DFT code, r²SCAN single point with Bader charges (3 atoms, 21×21×21 k-mesh, spin-polarised): 14 s on 4 vCPUs (AMD EPYC)."]}}